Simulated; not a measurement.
{"step": "N2H4* + F* → NH2NH* + HF*", "covered_by": "F*, 12 in the cell, or 10.7 a nm²", "face": "Mo(110)", "about": "Part of a network of reactions for the thermal atomic layer deposition of Mo on itself. The slab was cut from the crystal at rev-vdW-DF2's lattice (a = 3.149 Å), and is 6.7 Å thick, with its lowest 50% of atoms held. In rev-vdW-DF2's tests of this slab with Cl, CO and an adatom, a finer k-mesh than the energies' moved an energy of adsorption by up to 0.03 eV (1.5%), a wider cell (where the site was the same) by 0.02 eV (0.8%), and more held layers by 0.02 eV (0.9%), where the percentages are of those energies' mean size. ", "method": "Plane-wave PAW DFT in our DFT code. rev-vdW-DF2 made the structures and vibrations, from starts that learned potentials proposed, and r²SCAN+rVV10, optB88-vdW and RPBE are single points on those structures. optB88-vdW is close kin to rev-vdW-DF2, so their agreement shows little. RPBE has no dispersion, so it binds large fragments too weakly, to the slab and to each other. A star marks what is adsorbed. Energies are electronic, with no zero-point energy unless they say so. PET-MAD ran with D3 dispersion. The slab is Mo64, with its lowest 32 atoms held, in a cell of 1.12 nm² by 22.5 Å, with a dipole correction. Its k-mesh is 2×2 shifted for structures and 3×3 for energies, which are extrapolated from a Gaussian smearing of 0.2 eV. Each energy had a search for lower electronic states. rev-vdW-DF2's also tested for a magnet, and the other methods have spin only where it found one. In a bond or a structure the slab's atoms are marked (s) and the layer's (l), and z is from the slab's highest atom under the layer alone. Atoms count as bonded within 1.22 times the sum of their covalent radii plus 0.1 Å, and hollows of different stacking aren't told apart. Wavenumbers are with the slab held still, so by the reduced mass the stretch of a bond to one of its atoms is too low, by up to about half where that atom is much the lighter. The layer is held still too, so the stretch of a heavy atom's bond to one of its light atoms can be several times too low. The layer's copies are spectators, and whatever the equation names is added to them. Every structure has that same count, which stay whole on the slab but are arranged anew, and its energy is taken against the layer alone, as its own search arranged it, which needn't be the lowest way. What is added can squeeze the spectators into the rest of a small cell, which can cost more than on a wide face at this coverage. Only a metal atom that is added, bare or in a complex, may bond to spectators, and not if one of its ligands is their like. Any other bond to one counts as another species, and so as another step. Whether such a layer would form, or last at a process's temperature, isn't tested here. Each reactant and product is at its lowest found, in a cell of its own with the whole layer.", "the_layer_alone_in_rev-vdW-DF2": {"copies_by_their_bonds": {"F to 3 Mo": 8, "F to 2 Mo": 4}}, "search": "The learned potential PET-MAD began 18 scans and 40 guesses with the bonds half made, tried tops in 80 further arrangements of the spectators, and refined the lowest. DFT tried 3 of its lowest paths, and a lower one may exist. Moves between sites, of the spectators too, are taken to be faster than the step.", "known_errors": ["Against 15 barriers of small molecules on Ru, Rh, Ir and NiAl, derived from measurements (three are those of functionals that match molecular beams, one of them RPBE), the mean absolute error was 0.41 eV (46% of the mean size) in rev-vdW-DF2, 0.50 (55%) in r²SCAN+rVV10, 0.35 (39%) in optB88-vdW and 0.16 (18%) in RPBE. On average rev-vdW-DF2 put the 7 from the gas 0.56 eV (77%) too low, the 5 splittings on the surface 0.29 eV (31%) too low and the 3 recombinations 0.28 eV (22%) too high. In rev-vdW-DF2, 29 differences between them of over 0.2 eV (0.87 on average) were 58% off, and 86% had the right sign. So rev-vdW-DF2 missed our pass mark (0.2 eV and 25%, with differences under 50% off and 85% right in sign). RPBE met it. Trends between faces are barely tested. No measured case had a halogen, a precursor or a large ligand, or was on Mo or a silicide.", "That check is of clean faces. Among spectators only two values were checked, water's binding among O on Ru and CO's barrier to burning among O on Rh (with 0.44 of a layer, against the measured 0.5), and the mean absolute error was 0.18 eV (20% of the mean size) in rev-vdW-DF2, 0.33 (37%) in r²SCAN+rVV10, 0.18 (21%) in optB88-vdW and 0.27 (30%) in RPBE. These are too few for a pass.", "A lower arrangement may exist. A fragment that is no step's reactant has seldom had such a start.", "Of 161 random states and tops on covered faces, a search twice as long from another seed found one lower by over 0.1 eV for 29 (18%), by 1.12 eV at most, and only a higher one for 25. It found one for 1 of the 2 that had none.", "In 14 random cases with no spin in the narrower cells, VASP's r²SCAN+rVV10 gave the saddles' heights over their two ends within 0.008 eV of this program's on average (1.0% of their mean size), and 0.04 eV at worst."], "outcome": "The top is a saddle that was converged on DFT's forces, with a negative curvature along its mode. DFT relaxations from its two sides gave the structures before and after it. Those could stop at 0.05 eV/Å, so either may be a shelf and no true minimum.", "top_above_the_reactants_eV": {"covered": {"rev-vdW-DF2": 1.29, "r²SCAN+rVV10": 1.19, "optB88-vdW": 1.33, "RPBE": 1.48, "range": "0.29 eV, 22% of their mean size (0.14 eV without RPBE)"}, "clean": {"rev-vdW-DF2": 0.77, "r²SCAN+rVV10": 0.85, "optB88-vdW": 0.81, "RPBE": 0.8}}, "top_above_the_products_eV": {"covered": {"rev-vdW-DF2": 0.79, "r²SCAN+rVV10": 0.77, "optB88-vdW": 0.78, "RPBE": 0.87, "range": "0.10 eV, 12% of their mean size (0.02 eV without RPBE)"}, "clean": {"rev-vdW-DF2": 0.34, "r²SCAN+rVV10": 0.31, "optB88-vdW": 0.33, "RPBE": 0.46}}, "reaction_energy_eV": {"covered": {"rev-vdW-DF2": 0.51, "r²SCAN+rVV10": 0.42, "optB88-vdW": 0.55, "RPBE": 0.6, "range": "0.18 eV, 35% of their mean size (0.13 eV without RPBE)", "signs": "agree"}, "clean": {"rev-vdW-DF2": 0.43, "r²SCAN+rVV10": 0.54, "optB88-vdW": 0.49, "RPBE": 0.34}}, "rise_of_the_top_from_the_clean_face_eV": {"rev-vdW-DF2": 0.28, "optB88-vdW": 0.27, "signs": "agree"}, "rates": {"about": "By transition-state theory, at kT/h over the highest in free energy of the top and the two sides, with no tunnelling, diffusion or count of equivalent paths. Where two fragments meet, a constant is per site, and is to be multiplied by both coverages. The adsorbate's atoms vibrate harmonically on a rigid slab, with imaginary modes and those under 50 cm⁻¹ raised to that, which understates the entropy of what is loosely bound. They leave out the layer's own vibrations and the entropy of its arrangements.", "°C": [200, 300, 400], "forward": {"rev-vdW-DF2_zero_point_change_to_the_top_eV": -0.12, "rev-vdW-DF2_prefactor_over_the_top_at_300_°C_per_s": "6.1e+12", "log10_rate_constant_per_s": {"rev-vdW-DF2": [0.3, 2.5, 4.0], "r²SCAN+rVV10": [1.4, 3.4, 4.8], "optB88-vdW": [-0.2, 2.1, 3.7], "RPBE": [-1.6, 0.9, 2.7], "range": [3.0, 2.5, 2.1], "range_without_RPBE": [1.6, 1.3, 1.1]}}, "backward": {"rev-vdW-DF2_zero_point_change_to_the_top_eV": -0.05, "rev-vdW-DF2_prefactor_over_the_top_at_300_°C_per_s": "5.4e+12", "log10_rate_constant_per_s": {"rev-vdW-DF2": [4.8, 6.2, 7.2], "r²SCAN+rVV10": [5.0, 6.4, 7.3], "optB88-vdW": [4.9, 6.3, 7.2], "RPBE": [3.9, 5.5, 6.6], "range": [1.1, 0.9, 0.7], "range_without_RPBE": [0.2, 0.2, 0.1]}}}, "in_rev-vdW-DF2": {"apart": {"N2H4*": "N to 1 Mo (×2)", "F*": "F to 3 Mo", "HF*": "F to 1 Mo", "NH2NH*": "N to 2 Mo; N to 1 Mo"}, "along_the_path": {"before": {"eV_against_the_top_on_the_structures_mesh": -0.61, "parting_N1–H3_Å": 1.03, "forming_H3–F7_Å": 2.01, "bonded": "N to 1 Mo (×2); F to 1 Mo"}, "top": {"eV_against_the_top_on_the_structures_mesh": 0.0, "parting_N1–H3_Å": 1.49, "forming_H3–F7_Å": 1.05, "bonded": "N to 2 Mo; N to 1 Mo; F to 1 Mo"}, "after": {"eV_against_the_top_on_the_structures_mesh": -0.55, "parting_N1–H3_Å": 2.98, "forming_H3–F7_Å": 0.96, "bonded": "N to 2 Mo; N to 1 Mo"}}, "at_the_top": {"bonds_to_the_slab_Å": {"N1–Mo(s)": [2.31, 2.31], "N4–Mo(s)": [2.28], "F7–Mo(s)": [2.36]}, "own_bonds_Å": {"N1–H2": 1.03, "N1–N4": 1.46, "N4–H5": 1.03, "N4–H6": 1.03, "H3–F7": 1.05}, "bader_charge_e": -0.45, "bader_charges_e": {"N1": -0.84, "H2": 0.39, "H3": 0.63, "N4": -0.73, "H5": 0.42, "H6": 0.4, "F7": -0.72}, "work_function_eV": {"the_layer_alone": 5.59, "with_it": 4.93}, "wavenumbers_cm-1": "155i 152 187 222 273 290 364 450 644 744 915 1069 1109 1223 1253 1329 1554 1835 3268 3293 3353", "to_the_nearest_spectators_Å": ["H5–F(l) 2.11", "F7–F(l) 2.62", "F7–F(l) 2.73"], "structure_Å": "N1 0.00 0.00 1.84; H2 -0.22 0.67 2.59; H3 1.31 -0.61 2.19; N4 -0.67 -1.28 2.08; H5 -1.60 -1.10 2.48; H6 -0.13 -1.89 2.70; F7 2.02 -1.38 2.30; Mo(s) -1.35 0.50 0.04; Mo(s) 1.26 0.38 -0.05; Mo(s) -0.70 -1.96 -0.10; Mo(s) 2.18 -2.01 0.04; F(l) -2.78 0.43 1.62; F(l) 1.86 -3.82 1.36; F(l) 2.71 1.10 1.41"}}, "notes_on_the_results": {"doubts": ["In rev-vdW-DF2 1 of 5 starts of HF* didn't stay as they were. The lowest of those bonded to a spectator, or changed or pushed off one, 0.10 eV above the given state."]}, "run_times": ["a search for a fragment's layers with the learned potential PET-MAD (90 atoms): 5,253 s on 16 vCPUs (AMD EPYC).", "anneals by molecular dynamics, and relaxations with a learned potential, and not DFT (76 atoms): 202 s on one shared H100.", "relaxations with a learned potential, and not DFT (76 atoms): 2 s on one shared H100.", "rev-vdW-DF2 relaxation of a slab in our DFT code, 5 runs (76 atoms): 44 to 82 s each on 16 vCPUs (AMD EPYC).", "rev-vdW-DF2 single point on a slab in our DFT code, with a search for lower electronic states, 3 runs (76 to 83 atoms): 23 to 1,445 s each on 16 vCPUs (AMD EPYC, Intel Xeon).", "a search for a fragment's poses with the learned potential PET-MAD (70 atoms): 176 s on 16 vCPUs (AMD EPYC).", "a search for a step's saddles with the learned potential PET-MAD, 2 runs (71 to 83 atoms): 1,210 to 1,459 s each on 16 vCPUs (AMD EPYC).", "a search for a fragment's poses among spectators with the learned potential PET-MAD (82 atoms): 211 s on 16 vCPUs (AMD EPYC).", "rev-vdW-DF2 search for a saddle and its ends in our DFT code, with the learned potential PET-MAD choosing the steps (83 atoms): 1,579 s on 16 vCPUs (AMD EPYC).", "r²SCAN+rVV10 single point on a slab in our DFT code, with a search for lower electronic states, 2 runs (76 to 83 atoms): 180 to 183 s each on 16 vCPUs (AMD EPYC, Intel Xeon).", "optB88-vdW single point on a slab in our DFT code, with a search for lower electronic states, 2 runs (76 to 83 atoms): 45 to 49 s each on 16 vCPUs (AMD EPYC).", "RPBE single point on a slab in our DFT code, with a search for lower electronic states, 2 runs (76 to 83 atoms): 31 to 174 s each on 16 vCPUs (AMD EPYC, Intel Xeon).", "rev-vdW-DF2 force constants of an adsorbate by finite differences in our DFT code, 2 runs (83 atoms): 329 to 354 s each on 16 vCPUs (AMD EPYC)."]}